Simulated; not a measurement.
{"formula": "Ac2CuNiO6", "space_group": "Fm-3m", "property": "relaxed structure and formation energy", "method": {"name": "r²SCAN+U (U = 2.4 eV on Ni)", "program": "dft", "known_error": "On oxides and halides with a U in our tests, it missed measured formation enthalpies by 0.03 eV per atom and volumes by 1% on average."}, "notes": ["A learned potential took the relaxation's first steps, and DFT finished it. No distortion of lower symmetry was looked for, except any that an order of spins or orbitals brings, so the crystal may be unstable against one.", "The values with spin–orbit coupling rest on a further run, with no atom moved and the spins started along c. All the others leave it out.", "The hull is built from a list of measured and predicted phases of these elements, in the same method. Most of those were relaxed by a learned potential and then loosely by DFT, which in a few left the potential's cell as it was.", "The energies of the metals with a U, and of O₂, F₂ and Cl₂, each have a shift that is fitted to measured formation enthalpies.", "The states at the Fermi level are averaged over about 0.1 eV.", "The formation energy is relative to fcc Cu, Ni's fitted energy, fcc Ac and O₂'s fitted energy.", "Our list of phases has no other structure of this formula, so none was compared.", "r²SCAN binds monovalent Cu in oxides too weakly against divalent Cu and the metal, by about 0.1 eV for each Cu atom in our test against measurement. So it makes Cu₂O unstable against CuO and Cu, though the real one is stable.", "Actinium has no stable isotope, so this crystal is radioactive.", "r²SCAN+U can choose the wrong magnetic order, or give one to a crystal that really has none."], "caution": "Some of these results are doubtful; see the notes after them.", "structure": {"cell": {"a": 7.816}, "sites": [["Cu", "4a", 0, 0, 0], ["Ni", "4b", 0.5, 0.5, 0.5], ["Ac", "8c", 0.25, 0.25, 0.25], ["O", "24e", 0.2538, 0, 0]], "relaxed_in": "r²SCAN+U (U = 2.4 eV on Ni)", "before_relaxation": {"source": "a calculated one from the Alexandria database", "space_group": "Fm-3m", "cell": {"a": 7.885}, "sites": [["Cu", "4a", 0, 0, 0], ["Ni", "4b", 0.5, 0.5, 0.5], ["Ac", "8c", 0.25, 0.25, 0.25], ["O", "24e", 0.2492, 0, 0]]}}, "values": {"formation_energy_eV_per_atom": -2.399, "energy_above_hull_meV_per_atom": 24, "band_gap_eV": 0.0, "states_at_fermi_level_per_eV_per_atom": 0.19, "unenhanced_sommerfeld_coefficient_mJ_per_K2_per_mol_of_atoms": 0.44, "density_g_per_cm3": 9.35, "volume_Å3_per_atom": 11.94, "magnetic_order": "ferrimagnetic", "kind_of_order_is_decided_in_this_method": true, "net_moment_μB_per_formula_unit": 0.99, "formation_energy_with_spin_orbit_eV_per_atom": -2.394, "band_gap_with_spin_orbit_eV": 0.0, "states_at_fermi_level_with_spin_orbit_per_eV_per_atom": 0.18, "dimensions_of_bonding": 3, "is_polar": false, "nearest_neighbours_Å": {"Ni–O": 1.92, "Cu–O": 1.98, "Ac–O": 2.76}, "neighbours": {"Cu": "6 O at 1.98 Å [CuO₆ octahedron]", "Ni": "6 O at 1.92 Å [NiO₆ octahedron]", "Ac": "12 O at 2.76 Å [AcO₁₂ cuboctahedron]", "O": "1 Ni at 1.92 Å, 1 Cu at 1.98 Å (Ni–O–Cu 180°) and 4 Ac at 2.76 Å"}, "shortest_distances_of_other_pairs_Å": {"Cu–Ac": 3.38, "Ni–Ac": 3.38, "Cu–Ni": 3.91, "Ac–Ac": 3.91}, "lowest_mixture_of_other_formulas": [{"formula": "AcCuO3", "space_group": "Pm-3m", "share_of_atoms": 0.5, "formation_energy_eV_per_atom": -2.366, "structure_is_from": "the Materials Project"}, {"formula": "AcNiO3", "space_group": "Pm-3m", "share_of_atoms": 0.5, "formation_energy_eV_per_atom": -2.481, "structure_is_from": "the Materials Project"}], "energy_above_that_mixture_meV_per_atom": 24}, "notes_on_the_results": {"notes": ["Through its 6 O, Cu shares faces with 8 Ac, and corners with 6 Ni. Through its 6 O, Ni shares faces with 8 Ac, and corners with 6 Cu. Through its 12 O, Ac shares faces with 4 Cu, 4 Ni and 6 Ac, and corners with 12 Ac.", "The relaxed crystal is itself among the listed phases, one from our own calculations.", "Occupations of the d shells' natural orbitals, out of 1 for each spin, with U = 2.4 eV on Ni: Ni, majority 1.00 × 3, 0.76 × 2 and minority 1.00 × 3, 0.35 × 2.", "The electrons with a U may settle in several states, and this is the lowest that a search found in this cell.", "Its electrons could fill whole bands, but these overlap the next by at least 1.64 eV.", "The crystal comes out as a metal with its U, which suits insulators: a U favours moments, and an order of charges or orbitals that would open a gap can be missed."]}, "run_times": {"relaxation_and_ground_state": ["The learned potential PET-OMat, first guess at the structure, which DFT may not use (10 atoms): 10 s on 4 vCPUs (AMD EPYC).", "r²SCAN+U single point, 26 runs: from 11 s (10 atoms, 6×6×6 k-mesh, light settings) to 1.8 min (20 atoms, 108 k-points, spin-polarised, light settings) on 4 vCPUs (Intel Xeon), summing to 18 min.", "r²SCAN+U single point, 2 runs (spin-polarised): 3.0 min (20 atoms, 512 k-points) and 5.0 min (40 atoms, 54 k-points, light settings) on 16 vCPUs (Intel Xeon).", "r²SCAN+U search for the lowest filling of the orbitals, 3 runs (10 atoms, spin-polarised, light settings): from 13 s to 24 s (both of those: 3×3×3 k-mesh) on 4 vCPUs (Intel Xeon), summing to 55 s.", "r²SCAN+U relaxation, with its SCF unconverged, 2 runs (10 atoms, 7×7×7 k-mesh, spin-polarised): 32 to 35 s each on 16 vCPUs (Intel Xeon).", "r²SCAN+U relaxation, 3 runs (spin-polarised): from 2.3 min (10 atoms, 7×7×7 k-mesh, 6 steps) to 5.5 min (20 atoms, 196 k-points, 9 steps) on 16 vCPUs (Intel Xeon), summing to 11 min.", "r²SCAN+U single point with band energies (10 atoms, 1,024 k-points, bands at 72 k-points, spin-polarised): 28 s on 16 vCPUs (Intel Xeon).", "r²SCAN+U single point with band energies, 2 runs (10 atoms, 1,024 k-points, spin-polarised): 64 s (bands at 22 k-points) and 67 s (bands at 15 k-points) on 4 vCPUs (Intel Xeon).", "r²SCAN+U single point with density of states (10 atoms, 6×6×6 k-mesh, 12×12×12 k-mesh for the density of states, spin-polarised): 50 s on 4 vCPUs (Intel Xeon).", "r²SCAN+U+SOC single point with density of states (10 atoms, 6×6×6 k-mesh, 12×12×12 k-mesh for the density of states): 2.4 min on 16 vCPUs (Intel Xeon).", "Together these used 7.5 vCPU-hours."]}}